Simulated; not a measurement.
{"formula": "Na3WH8", "space_group": "I-42m", "property": "relaxed structure and formation energy", "method": {"name": "r²SCAN", "program": "dft", "known_error": "On compounds other than oxides and halides in our tests, it missed measured formation enthalpies by 0.06 eV per atom and volumes by 1.6% on average. Its competing phases and elements may have used any of our builds. Put on one zero, their energies agreed within 0.13 meV per atom in nine of ten, but about one magnetic run in fifty ended in another state."}, "notes": ["The values with spin–orbit coupling rest on a further run, with no atom moved and the spins started along c. All the others leave it out.", "The hull is built from a list of measured and predicted phases of these elements, in the same method. Most of those were relaxed by a learned potential and then loosely by DFT, which in a few left the potential's cell as it was.", "In our tests the cohesive energies of 22 transition metals missed by 0.4 eV per atom on average, and a compound carries its elements' errors in proportion.", "The formation energy leaves out zero-point energy, which matters with so much hydrogen.", "A label such as Na1 counts that element's sites, in the structure's order.", "The formation energy is relative to bcc Na, bcc W and H₂ molecules.", "Its gap is called direct or indirect in the zone of the magnetic cell, which is twice as large as the crystal's primitive cell and folds its bands.", "r²SCAN can choose the wrong magnetic order, or give one to a crystal that really has none."], "caution": "Some of these results are doubtful; see the notes after them.", "structure": {"cell": {"a": 5.537, "c": 8.11}, "sites": [["Na", "2a", 0, 0, 0], ["Na", "4d", 0, 0.5, 0.25], ["W", "2b", 0, 0, 0.5], ["H", "8i", 0.1242, 0.1242, 0.3206], ["H", "8i", 0.2197, 0.2197, 0.5603]], "relaxed_in": "r²SCAN", "before_relaxation": {"source": "a calculated one from the Alexandria database", "space_group": "I-42m", "cell": {"a": 5.561, "c": 7.963}, "sites": [["Na", "2a", 0, 0, 0], ["Na", "4d", 0, 0.5, 0.25], ["W", "2b", 0, 0, 0.5], ["H", "8i", 0.1238, 0.1238, 0.3158], ["H", "8i", 0.2204, 0.2204, 0.5605]]}}, "values": {"formation_energy_eV_per_atom": -0.224, "energy_above_hull_meV_per_atom": 6, "cohesive_energy_eV_per_atom": 2.71, "band_gap_eV": 1.73, "gap_is_direct": false, "least_direct_gap_eV": 1.85, "density_g_per_cm3": 3.48, "volume_Å3_per_atom": 10.36, "magnetic_order": "antiferromagnetic", "kind_of_order_is_decided_in_this_method": true, "net_moment_μB_per_formula_unit": 0.0, "formation_energy_with_spin_orbit_eV_per_atom": -0.219, "band_gap_with_spin_orbit_eV": 1.71, "dimensions_of_bonding": 3, "is_polar": false, "nearest_neighbours_Å": {"W–H": 1.75, "Na–H": 2.25}, "neighbours": {"Na1": "8 H (4 at 2.25 and 4 at 2.78 Å)", "Na2": "8 H (4 at 2.27 and 4 at 2.50 Å)", "W": "8 H (4 at 1.75 and 4 at 1.79 Å) [WH₈ triangular dodecahedron]", "H1": "1 W at 1.75 Å and 3 Na (2 at 2.27 and 1 at 2.78 Å)", "H2": "1 W at 1.79 Å and 3 Na (1 at 2.25 and 2 at 2.50 Å)"}, "shortest_distances_of_other_pairs_Å": {"Na–Na": 3.43, "Na–W": 3.43}, "lowest_mixture_of_other_formulas": [{"formula": "NaH", "space_group": "Fm-3m", "share_of_atoms": 0.5, "formation_energy_eV_per_atom": -0.288, "structure_is_from": "the Materials Project"}, {"formula": "H2", "share_of_atoms": 0.417}, {"formula": "W", "share_of_atoms": 0.083}], "energy_above_that_mixture_meV_per_atom": -80}, "notes_on_the_results": {"notes": ["DFT reaches this structure both by itself and after a learned potential has taken the relaxation's first steps. No distortion of lower symmetry was looked for, except any that an order of spins or orbitals brings, so the crystal may be unstable against one.", "Through its 8 H, Na1 shares edges with 8 Na and 2 W, and corners with 4 W. Through its 8 H, Na2 shares edges with 8 Na and 4 W. Through its 8 H, W shares edges with 10 Na, and corners with 4 Na.", "The crystal lies 6 meV per atom above another structure of this formula, one built by analogy with a form of K₃WH₈, in space group Cm. That structure has a formation energy of −0.231 eV per atom and 10.5 Å³ per atom, and is listed with 12 atoms in its primitive cell. On its own mesh of k-points, that structure's gap is 1.8 eV in r²SCAN (a full calculation may find another magnetic order, and a gap that differs by about 1 eV).", "The relaxed crystal is itself among the listed phases, one from Alexandria.", "Where a spin is spread over several atoms, as here, the gap in r²SCAN was typically about half of HSE06's in our tests."]}, "run_times": {"relaxation_and_ground_state": ["The learned potential PET-MAD, first guess at the structure, which DFT may not use (12 atoms): 14 s on 4 vCPUs (AMD EPYC).", "r²SCAN single point, 10 runs: from 6 s (12 atoms, 75 k-points, light settings) to 21 s (12 atoms, 432 k-points, spin-polarised) on 4 vCPUs (Intel Xeon), summing to 2.0 min.", "r²SCAN single point (24 atoms, 216 k-points, spin-polarised): 20 s on 16 vCPUs (Intel Xeon).", "r²SCAN relaxation, 3 runs (12 atoms, 75 k-points, spin-polarised): from 11 s (2 steps) to 18 s (7 steps) on 4 vCPUs (Intel Xeon), summing to 43 s.", "r²SCAN single point with band energies, 3 runs (24 atoms, 216 k-points, spin-polarised): from 16 s (bands at 8 k-points) to 24 s (bands at 68 k-points) on 16 vCPUs (Intel Xeon), summing to 62 s.", "r²SCAN single point with band energies (24 atoms, 32 k-points, bands at 11 k-points, spin-polarised): 16 s on 4 vCPUs (Intel Xeon).", "r²SCAN+SOC single point with band energies (24 atoms, 32 k-points, bands at 11 k-points): 9 s on 16 vCPUs (Intel Xeon).", "Together these used 37 vCPU-minutes."]}}